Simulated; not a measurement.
{"formula": "Cd2TcI8", "space_group": "C2/m", "property": "Bader charges", "method": {"name": "r²SCAN+rVV10, with Bader's analysis of the density", "program": "our DFT code", "known_error": "In our tests on over 100 crystals, our DFT code's and VASP's mean charges of an element differed by 0.01 e in the median, and by about 0.3 e at most, in perchlorates, where our DFT code's match a calculation with all the electrons."}, "notes": ["Sites are numbered by element in the order of the structure's list, and are given only where an element's atoms differ by 0.05 e or more.", "A Bader charge is not an oxidation state: in a salt it's usually smaller, and in an alloy it also counts how the atoms share the space.", "Our own script averages the atoms' charges, and gives any maximum of the density on a bond between two like atoms of a non-metal or metalloid to those atoms.", "The values leave out spin–orbit coupling.", "The remaining notes are on the crystal's structure and ground state.", "Without a U, the gap in r²SCAN+rVV10 of a compound with moments on an open d shell can be several times too narrow.", "With spin–orbit coupling a gap in r²SCAN+rVV10 is usually too narrow, so it needn't be nearer the real one than the gap without.", "r²SCAN+rVV10 can choose the wrong magnetic order, or give one to a crystal that really has none."], "caution": "The crystal's structure or ground state is in some doubt; see the notes after the results.", "structure": {"cell": {"a": 15.019, "b": 8.041, "c": 7.095, "beta": 91.81}, "sites": [["Cd", "4i", 0.1623, 0, 0.4511], ["Tc", "2a", 0, 0, 0], ["I", "4i", 0.1667, 0, 0.8461], ["I", "4i", 0.3331, 0, 0.3412], ["I", "8j", 0.0591, 0.2441, 0.2431]], "relaxed_in": "r²SCAN+rVV10", "starting_structure": "a calculated one from the Alexandria database"}, "values": {"mean_charges_e": {"Cd": 0.82, "Tc": 1.01, "I": -0.33}, "charges_of_unlike_sites_e": {"I1": -0.28, "I2": -0.45, "I3": -0.3}, "mean_basin_volumes_Å3": {"Cd": 22.0, "Tc": 16.1, "I": 46.0}}, "ground_state": {"method": "r²SCAN+rVV10", "program": "our DFT code", "energy_above_hull_meV_per_atom": 75, "magnetic_order": "antiferromagnetic"}, "notes_on_the_results": {"notes": ["The remaining notes are on the crystal's structure and ground state.", "The ground state's band edges weren't searched for again with spin–orbit coupling, so its gap with that may be too wide."]}, "run_times": {"this_property": ["Our DFT code, r²SCAN+rVV10 single point with Bader charges (22 atoms, 64 k-points, spin-polarised): 73 s on 16 vCPUs (AMD EPYC)."]}}